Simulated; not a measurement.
{"formula": "SrNbF7", "space_group": "P2_1/m", "property": "refractive index and optical absorption", "method": {"name": "r²SCAN by independent particles, moved to HSE06's gap, without excitons, local fields, phonons or spin–orbit coupling", "program": "dft", "known_error": "In our tests on 54 crystals with direct gaps over 1.2 eV, it missed the refractive index measured below the gap by 3% on average, while Abbe numbers were about a quarter too high, and absorption near the edge was often only half the measured."}, "notes": ["The onsets share the error of HSE06's gap. We have no test on such crystals, and in our tests on other compounds of early transition metals HSE06 was usually wider than the measured gap, mostly an edge of absorption, by 0.4 to 1.0 eV.", "The remaining notes are on the crystal's structure and ground state.", "The gap of a halide in r²SCAN is typically 25 to 35% too narrow, by our tests."], "values": {"refractive_index_at_long_wavelengths": 1.59, "electronic_permittivity": 2.54, "refractive_index_at_589_nm": 1.61, "refractive_index_at_589_nm_by_polarisation": {"along b": 1.6, "at 4° from a": 1.6, "nearly perpendicular to the ab plane": 1.62}, "birefringence_at_long_wavelengths": 0.014, "birefringence_at_589_nm": 0.014, "abbe_number": 64, "onset_of_direct_absorption_at_1_per_μm_eV": 6.99, "onset_above_band_gap_eV": 0.11, "onset_of_direct_absorption_at_10_per_μm_eV": 7.55, "direct_absorption_at_589_nm_per_μm": 0, "efficiency_of_an_ideal_solar_cell_0.5_μm_thick_by_direct_absorption_percent": 0.0}, "structure": {"cell": {"a": 4.872, "b": 7.216, "c": 6.716, "beta": 94.32}, "sites": [["Sr", "2e", 0.0312, 0.25, 0.3193], ["Nb", "2e", 0.4642, 0.25, 0.783], ["F", "2e", 0.1667, 0.25, 0.9546], ["F", "2e", 0.5812, 0.25, 0.5055], ["F", "2e", 0.6491, 0.25, 0.0525], ["F", "4f", 0.1908, 0.0756, 0.6418], ["F", "4f", 0.325, 0.5267, 0.2153]], "relaxed_in": "r²SCAN", "starting_structure": "a calculated one from the Open Quantum Materials Database"}, "ground_state": {"method": "r²SCAN", "program": "dft", "energy_above_hull_meV_per_atom": 0, "magnetic_order": "none"}, "notes_on_the_results": {"notes": ["Every transition is moved up by 1.53 eV, which makes the least direct gap 6.96 eV, as in HSE06. The band gap in HSE06 is 6.88 eV, and without phonons nothing is absorbed between the two.", "The transition across r²SCAN's least direct gap, at Γ, is forbidden or nearly so: its Kane energy 2|p|²/m is under 0.01 eV. The first transition at that point whose mean Kane energy is 1 eV or more lies 2.24 eV higher.", "Some polarisation reaches 1 per μm at 6.96 eV, and at 7.08 eV all of them do, a spread of 0.12 eV. The first polarisation lies along b and the last at 28° from a, 90° apart.", "Up to 14 eV, the mean ε₂, smoothed, has peaks of 3.0 at 8.5 eV, 5.0 at 11.2 eV and 2.1 at 13.5 eV."]}, "run_times": {"this_property": ["HSE06 single point with band energies (18 atoms, 24 k-points, bands at 7 k-points): 12 s on 16 vCPUs (AMD EPYC).", "r²SCAN single point with independent-particle optics, 2 runs (18 atoms, 72 k-points): 28 s (1 k-point for the optics, 54 empty bands) and 8.1 min (72 empty bands) on 4 vCPUs (AMD EPYC).", "Together these used 38 vCPU-minutes."]}}